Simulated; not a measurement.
{"formula": "DyNiSb", "space_group": "F-43m", "property": "relaxed structure and ground state", "method": {"name": "optB86b-vdW", "program": "VASP 6.6.1", "in_general": "The crystal is relaxed with density functional theory in VASP, a plane-wave PAW code, using optB86b-vdW, a nonlocal van der Waals functional, with spin. DFT starts from a learned potential's guess (PET-MAD or PET-OMat) where that lies near the starting structure, and from the starting structure too where the guess goes far. A few collinear magnetic orders are tried wherever a moment survives, and the relaxation keeps the starting symmetry unless such an order lowers it. All this is at 0 K, for perfectly ordered crystals, without zero-point energy, spin–orbit coupling or a Hubbard U. VASP gives the energies, forces and stresses, and our own optimiser moves the atoms and the cell, with the stress corrected for the finite cutoff.", "caveats": ["Holding 4f in the core can leave false steps in formation energy against La and Lu, which keep it in the valence. We haven't measured them in optB86b-vdW. A frozen 4f shell overstates the lanthanides' contraction. In our r²SCAN tests against measured cells, insulators' volumes were typically 2% too large with Pr or Nd and 1 to 2% too small with Dy to Tm, against 0.5% too large with Y, La or Lu.", "Our PAW files hold the 4f electrons of Dy in the core, as those of a trivalent ion, so its 4f moments and levels are left out unless a method treats that shell by name."]}, "notes": ["Dy is calculated as trivalent, with its 4f electrons held in the core, so their moment and levels are left out.", "Holding 4f in the core can leave false steps in formation energy against La and Lu, which keep it in the valence. We haven't measured them in optB86b-vdW. A frozen 4f shell overstates the lanthanides' contraction. In our r²SCAN tests against measured cells, insulators' volumes were typically 2% too large with Pr or Nd and 1 to 2% too small with Dy to Tm, against 0.5% too large with Y, La or Lu."], "structure": {"cell": {"a": 6.304}, "sites": [["Dy", "4a", 0, 0, 0], ["Ni", "4c", 0.25, 0.25, 0.25], ["Sb", "4b", 0.5, 0.5, 0.5]], "relaxed_in": "optB86b-vdW", "starting_structure": "a measured one from the Crystallography Open Database", "before_relaxation": {"space_group": "F-43m", "cell": {"a": 6.308}, "sites": [["Dy", "4a", 0, 0, 0], ["Ni", "4c", 0.25, 0.25, 0.25], ["Sb", "4b", 0.5, 0.5, 0.5]]}}, "values": {"volume_Å3_per_atom": 20.87, "density_g_per_cm3": 9.09, "formation_energy_eV_per_atom": -0.932, "band_gap_eV": 0.3, "least_direct_gap_eV": 1.2, "magnetic_order_without_4f_moments": "none"}, "measured": ["Measured at an unlisted temperature: a = 6.308 Å (Proc. Rare Earth Res. Conf., 11th 2, 642, 1974; COD 1524279). The relaxed volume is 0.2% smaller."], "notes_on_the_results": {"notes": ["Relaxed DyNiSb: space group F-43m, 3 atoms in the primitive cell, 20.87 Å³ per atom, 9.09 g/cm³", "Neighbours: Dy has 4 Ni at 2.73 Å and 6 Sb at 3.15 Å. Ni has 4 Dy at 2.73 Å and 4 Sb at 2.73 Å. Sb has 4 Ni at 2.73 Å and 6 Dy at 3.15 Å.", "Formation energy: −0.932 eV per atom, from hcp Dy (space group P6_3/mmc), ferromagnetic fcc Ni (space group Fm-3m) and rhombohedral Sb (space group R-3m).", "Magnetism: no moments survive from a start with parallel spins. Dy's 4f moment is left out, since its 4f electrons are held in the core.", "Band gap (optB86b-vdW): 0.30 eV, indirect, from Γ to X. The least direct gap is 1.20 eV, at a point near k = (0.17, 0.06, 0). Here k is in the reciprocal axes of the conventional cell."]}, "run_times": {"this_calculation": ["VASP, optB86b-vdW single point, 5 runs (3 atoms): from 18 s (5×5×5 k-mesh, light settings) to 27 s (5×5×5 k-mesh, spin-polarised, light settings) on 16 vCPUs, summing to 1.8 min.", "The learned potential PET-OMat, finite-difference Hessian to precondition DFT's relaxation (3 atoms): 14 s on 4 vCPUs (AMD EPYC).", "VASP, optB86b-vdW relaxation (3 atoms, 5×5×5 k-mesh, 2 steps): 42 s on 16 vCPUs (AMD EPYC).", "VASP, optB86b-vdW single point with band energies (3 atoms, 7×7×7 k-mesh, bands at 99 k-points): 43 s on 16 vCPUs (AMD EPYC).", "Together these used 53 vCPU-minutes."]}}